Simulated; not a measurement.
{"formula": "Fe2CrAl", "space_group": "P4mm", "property": "plasma frequency and Fermi velocity", "method": {"name": "r²SCAN", "program": "The DFT code and BoltzTraP2 26.3.1", "known_error": "In our tests on 28 metals, its plasma frequencies missed the measured ones by 13% in the median and were mostly too high, most of all in the magnets Fe and FeSn, at 1.7 and 2.6 times the measured."}, "notes": ["BoltzTraP2 interpolated the bands from 486 irreducible k-points. The sums over the Fermi surface are at 300 K, without spin–orbit coupling. The plasma frequency is Drude's, unscreened. All electrons are taken to have one mean free path λ, which isn't calculated. Correlations that make electrons heavier are left out.", "These are the figures of the magnetic order that is given, and can change much with that order.", "The remaining notes are on the crystal's structure and ground state.", "r²SCAN puts the magnetic metals Cr, Fe and Co too low in energy beside many of their compounds, so one that has been made can seem unstable, most of all where that element is among its competing phases.", "r²SCAN can give a metal moments that are too large, or that the real one lacks, and can choose the wrong order."], "caution": "The crystal's structure or ground state is in some doubt; see the notes after the results.", "values": {"plasma_frequency_eV": 2.03, "rms_fermi_velocity_1e5_m_per_s": 2.12, "resistivity_times_mean_free_path_1e-16_ohm_m2": 28.8, "lowest_plasma_frequency_eV": 2.02, "highest_plasma_frequency_eV": 2.04, "resistivity_times_mean_free_path_along_best_axis_1e-16_ohm_m2": 27.4, "resistivity_times_mean_free_path_along_worst_axis_1e-16_ohm_m2": 32.0}, "structure": {"cell": {"a": 4.061, "c": 2.997}, "sites": [["Fe", "2c", 0.5, 0, 0], ["Cr", "1a", 0, 0, 0.4413], ["Al", "1b", 0.5, 0.5, 0.5101]], "relaxed_in": "r²SCAN", "starting_structure": "a calculated one from the Alexandria database"}, "ground_state": {"method": "r²SCAN", "program": "dft", "energy_above_hull_meV_per_atom": 198, "magnetic_order": "antiferromagnetic"}, "notes_on_the_results": {"notes": ["The plasma frequency is 2.04 eV in the ab plane and 2.02 along c, with a root mean square of 2.03. On their own k-mesh, these sums have 0.43 states per eV and atom at the Fermi level.", "The resistivity times λ is 27.4 × 10⁻¹⁶ Ω m² in the ab plane and 32.0 along c, with a harmonic mean of 28.8.", "The remaining notes are on the crystal's structure and ground state.", "The crystal's relaxation began in space group P4/mmm with 4 atoms in the primitive cell, and didn't keep that symmetry.", "Another structure of this formula, one from the Materials Project in space group Fm-3m, lies 21 meV per atom below the crystal."]}, "run_times": {"this_property": ["r²SCAN single point with band energies, 5 runs (8 atoms, 864 k-points, spin-polarised): from 15 s (bands at 84 k-points) to 42 s (bands at 320 k-points) on 16 vCPUs (Intel Xeon), summing to 2.1 min.", "BoltzTraP2, band interpolation and Boltzmann transport, 3 runs (8 atoms, 14 bands): from 6 s (196 irreducible k-points) to 7 s (486 irreducible k-points) on 4 vCPUs (AMD EPYC), summing to 20 s.", "Together these used 35 vCPU-minutes."]}}